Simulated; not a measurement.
{"formula": "BaCu4Ga4", "space_group": "I4/m", "property": "relaxed structure and formation energy", "method": {"name": "r²SCAN", "program": "dft", "known_error": "On alloys and other crystals with few anions or none in our tests, it missed measured formation enthalpies by 0.05 eV per atom and volumes by 1.5% on average. Its competing phases and elements may have used any of our builds. Put on one zero, their energies agreed within 0.13 meV per atom in nine of ten, but about one magnetic run in fifty ended in another state."}, "notes": ["A learned potential took the relaxation's first steps, and DFT finished it. No distortion of lower symmetry was looked for, except any that an order of spins or orbitals brings, so the crystal may be unstable against one.", "The hull is built from a list of measured and predicted phases of these elements, in the same method. Most of those were relaxed by a learned potential and then loosely by DFT, which in a few left the potential's cell as it was.", "In our tests the cohesive energies of 22 transition metals missed by 0.4 eV per atom on average, and a compound carries its elements' errors in proportion.", "The states at the Fermi level are averaged over about 0.1 eV.", "The formation energy is relative to bcc Ba, fcc Cu and α-Ga.", "Our list of phases has no other structure of this formula, so none was compared."], "structure": {"cell": {"a": 8.519, "c": 4.491}, "sites": [["Ba", "2a", 0, 0, 0], ["Cu", "8h", 0.2031, 0.3243, 0], ["Ga", "8h", 0.1196, 0.6019, 0]], "relaxed_in": "r²SCAN", "before_relaxation": {"source": "a calculated one from the Alexandria database", "space_group": "I4/m", "cell": {"a": 8.653, "c": 4.528}, "sites": [["Ba", "2a", 0, 0, 0], ["Cu", "8h", 0.2051, 0.3252, 0], ["Ga", "8h", 0.1212, 0.601, 0]]}}, "values": {"formation_energy_eV_per_atom": -0.212, "energy_above_hull_meV_per_atom": 79, "cohesive_energy_eV_per_atom": 3.43, "band_gap_eV": 0.0, "states_at_fermi_level_per_eV_per_atom": 0.17, "unenhanced_sommerfeld_coefficient_mJ_per_K2_per_mol_of_atoms": 0.4, "density_g_per_cm3": 6.83, "volume_Å3_per_atom": 18.11, "magnetic_order": "none", "dimensions_of_bonding": 3, "is_polar": false, "nearest_neighbours_Å": {"Cu–Ga": 2.41, "Ba–Cu": 3.26}, "neighbours": {"Ba": "12 Cu (4 at 3.26 and 8 at 3.70 Å) and 4 Ga at 3.54 Å", "Cu": "5 Ga (4 at 2.41 to 2.47 and 1 at 2.82 Å), 2 Cu at 2.70 Å and 3 Ba (1 at 3.26 and 2 at 3.70 Å)", "Ga": "5 Cu (4 at 2.41 to 2.47 and 1 at 2.82 Å), 5 Ga (1 at 2.68 and 4 at 2.94 Å) and 1 Ba at 3.54 Å"}, "lowest_mixture_of_other_formulas": [{"formula": "BaCu9Ga4", "space_group": "I4/mcm", "share_of_atoms": 0.691, "formation_energy_eV_per_atom": -0.193, "structure_is_from": "Alexandria"}, {"formula": "BaGa4", "space_group": "I4/mmm", "share_of_atoms": 0.309, "formation_energy_eV_per_atom": -0.509, "structure_is_from": "the Materials Project"}], "energy_above_that_mixture_meV_per_atom": 79}, "notes_on_the_results": {"notes": ["No lower state came from starting with parallel spins.", "Its electrons could fill whole bands, but these overlap the next by at least 1.07 eV."]}, "run_times": {"relaxation_and_ground_state": ["The learned potential PET-MAD, first guess at the structure, which DFT may not use (9 atoms): 12 s on 4 vCPUs (AMD EPYC).", "r²SCAN single point, 5 runs (9 atoms): from 7 s (180 k-points, light settings) to 18 s (180 k-points, spin-polarised, light settings) on 4 vCPUs, summing to 59 s.", "r²SCAN relaxation (9 atoms, 320 k-points, 7 steps): 13 s on 16 vCPUs (AMD EPYC).", "r²SCAN single point with band energies (9 atoms, 320 k-points, bands at 194 k-points): 14 s on 16 vCPUs (AMD EPYC).", "Together these used 12 vCPU-minutes."]}}